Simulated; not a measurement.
{"formula": "CuHgSeBr", "space_group": "Pmma", "property": "effective masses", "method": {"name": "r²SCAN+rVV10 without spin–orbit coupling or phonons, as the bare bands' conductivity masses, averaged over each edge's carriers at 300 K", "program": "The DFT code and BoltzTraP2 26.3.1"}, "notes": ["A carrier's mass is the harmonic mean over directions.", "The distance to the next band is the least at one k-point, among the states within 0.1 eV of the edge.", "The remaining notes are on the crystal's structure and ground state.", "r²SCAN binds monovalent Cu in halides too weakly against divalent Cu and the metal, by 0.3 to 0.5 eV for each Cu atom in our tests against measurement. So it makes the real CuCl, CuBr and CuI unstable, and halides with less Cu too stable.", "r²SCAN+rVV10 puts Cu's and Ag's filled d levels too high, so such a compound's gap is typically 0.6 to 1.1 eV too narrow, and can close."], "caution": "Some of these results are doubtful; see the notes after them.", "values": {"electron_mass_mₑ": 0.35, "electron_masses_by_direction_mₑ": {"along a": 0.24, "along c": 0.37, "along b": 0.59}, "electron_density_of_states_mass_mₑ": 0.36, "effective_density_of_conduction_states_at_300_K_per_cm3": 5.4e+18, "conduction_bottom_at": "Γ", "distance_to_the_next_conduction_band_eV": 0.65, "hole_mass_mₑ": 1.8, "hole_masses_by_direction_mₑ": {"along b": 0.78, "along a": 2.7, "along c": 37}, "hole_density_of_states_mass_mₑ": 2.4, "effective_density_of_valence_states_at_300_K_per_cm3": 9.2e+19, "valence_top_at": "Γ", "distance_to_the_next_valence_band_eV": 0.0}, "structure": {"cell": {"a": 9.883, "b": 4.264, "c": 9.631}, "sites": [["Cu", "4i", 0.1109, 0, 0.279], ["Hg", "2b", 0, 0.5, 0], ["Hg", "2f", 0.25, 0.5, 0.7152], ["Se", "4j", -0.004, 0.5, 0.7399], ["Br", "2e", 0.25, 0, 0.0486], ["Br", "2e", 0.25, 0, 0.4878]], "relaxed_in": "r²SCAN+rVV10", "starting_structure": "a measured one from the Crystallography Open Database"}, "ground_state": {"method": "r²SCAN+rVV10", "program": "dft", "energy_above_hull_meV_per_atom": 23, "magnetic_order": "none"}, "notes_on_the_results": {"notes": ["The gap of these bands, 0.87 eV, is well under HSE06's with spin–orbit coupling, 1.83, so a light band's mass is probably too light."], "on_the_method": {"known_error": "These bands' gap is far from HSE06's, which our tests don't cover, and a light band's mass can then be off by a factor of two or more."}}, "run_times": {"this_property": ["r²SCAN+rVV10 single point with band energies, 6 runs (16 atoms, 72 k-points): from 22 s (bands at 32 k-points) to 60 s (bands at 320 k-points) on 16 vCPUs (AMD EPYC), summing to 3.3 min.", "BoltzTraP2, band interpolation and Boltzmann transport (16 atoms, 9 bands, 454 irreducible k-points): 17 s on 4 vCPUs (AMD EPYC).", "Together these used 53 vCPU-minutes."]}}